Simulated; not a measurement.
{"formula": "Cd2SnGeAs4", "space_group": "I-4", "property": "Seebeck coefficient against doping and temperature", "of": {"carriers": "electrons"}, "method": {"name": "Boltzmann equation at a constant relaxation time, on r²SCAN's bands with spin–orbit coupling and without rVV10", "program": "The DFT code and BoltzTraP2 26.3.1", "known_error": "In our tests on six undoped semimetals at 300 K, it had the wrong sign in four, and missed the measured coefficients by 9 to 177 μV/K. In later tests with the DFT code on ScAs and WSi₂, whose bands overlap by over 1 eV, it had the right signs, and missed their small coefficients by up to 7 μV/K. In our tests on 18 doped crystals with gaps under 1 eV in r²SCAN, it missed 76 measured coefficients by 24 μV/K in the median, and nine in ten by under 100."}, "notes": ["BoltzTraP2 interpolated the bands from 164 k-points that symmetry leaves distinct, and misses further points near the edges by about 5 meV.", "The undoped values hang on the gap, and the coefficient above all on the assumption that electrons and holes have the same relaxation time.", "Each mass is that of one parabolic band with as many electrons and the same conductivity or Seebeck coefficient. Those are of the electrons alone, and count the undoped crystal's own among them.", "The values without an axis are for grains of all orientations side by side.", "While one sign of carrier conducts, the coefficient depends on how the relaxation time changes with energy, and not on its length. The second set of values has scattering in proportion to the density of states, which in doped crystals missed measurements by more, nearly always falling short, and sometimes had the wrong sign.", "Doping only moves the Fermi level in the static crystal's bands, which is crude at 10²¹ per cm³. Phonon drag and polarons are left out, and whether the crystal can be so doped or so heated isn't calculated."], "caution": "Some of these results are doubtful; see the notes after them.", "values": {"net_doping_per_cm3": [1e+18, 1e+19, 1e+20, 1e+21], "seebeck_coefficient_microvolt_per_K": {"300 K": [-66, -34, null, null], "600 K": [-90, -68, null, null], "900 K": [-75, -94, null, null]}, "seebeck_coefficient_with_scattering_by_density_of_states_microvolt_per_K": {"300 K": [7, 0, null, null], "600 K": [-13, 3, null, null], "900 K": [-16, 2, null, null]}, "seebeck_coefficient_by_axis_microvolt_per_K": {"a": {"300 K": [-69, -35, null, null], "600 K": [-94, -70, null, null], "900 K": [-77, -97, null, null]}, "c": {"300 K": [-62, -32, null, null], "600 K": [-85, -63, null, null], "900 K": [-71, -88, null, null]}}, "conductivity_over_relaxation_time_1e18_per_ohm_m_s": {"300 K": [0.77, 3.5, null, null], "600 K": [0.97, 3.4, null, null], "900 K": [1.7, 3.3, null, null]}, "conductivity_over_relaxation_time_by_axis_1e18_per_ohm_m_s": {"a": {"300 K": [0.67, 3.3, null, null], "600 K": [0.87, 3.2, null, null], "900 K": [1.6, 3.1, null, null]}, "c": {"300 K": [0.97, 3.9, null, null], "600 K": [1.2, 3.7, null, null], "900 K": [2.0, 3.6, null, null]}}, "undoped_seebeck_coefficient_microvolt_per_K": {"300 K": -87, "600 K": -71, "900 K": -64}, "undoped_seebeck_coefficient_with_scattering_by_density_of_states_microvolt_per_K": {"300 K": -69, "600 K": -27, "900 K": -20}, "undoped_seebeck_coefficient_by_axis_microvolt_per_K": {"a": {"300 K": -90, "600 K": -72, "900 K": -66}, "c": {"300 K": -83, "600 K": -70, "900 K": -61}}, "undoped_conductivity_over_relaxation_time_1e18_per_ohm_m_s": {"300 K": 0.23, "600 K": 0.78, "900 K": 1.6}, "undoped_conductivity_over_relaxation_time_by_axis_1e18_per_ohm_m_s": {"a": {"300 K": 0.19, "600 K": 0.7, "900 K": 1.5}, "c": {"300 K": 0.29, "600 K": 0.95, "900 K": 1.9}}, "undoped_carriers_of_each_sign_per_cm3": {"300 K": 1.7e+17, "600 K": 1.1e+18, "900 K": 3.4e+18}, "fermi_level_above_the_conduction_band_bottom_eV": {"300 K": [0.16, 0.39, null, null], "600 K": [0.16, 0.38, null, null], "900 K": [0.21, 0.35, null, null]}, "conductivity_mass_in_electron_masses": {"300 K": [0.037, 0.08, null, null], "600 K": [0.048, 0.084, null, null], "900 K": [0.069, 0.091, null, null]}, "seebeck_mass_in_electron_masses": {"300 K": [0.023, 0.053, null, null], "600 K": [0.03, 0.054, null, null], "900 K": [0.043, 0.058, null, null]}, "highest_power_factor_over_relaxation_time_1e10_W_per_m_K2_s": {"300 K": 0.43, "600 K": 1.5, "900 K": 3.5}, "doping_at_that_power_factor_per_cm3": {"300 K": 8e+18, "600 K": 1e+19, "900 K": 2e+19}, "seebeck_coefficient_at_that_power_factor_microvolt_per_K": {"300 K": -37, "600 K": -66, "900 K": -78}, "gap_of_these_bands_eV": 0.02}, "structure": {"cell": {"a": 6.034, "c": 11.614}, "sites": [["Cd", "2a", 0, 0, 0], ["Cd", "2c", 0, 0.5, 0.25], ["Sn", "2b", 0, 0, 0.5], ["Ge", "2d", 0, 0.5, 0.75], ["As", "8g", 0.2337, 0.264, 0.6306]], "relaxed_in": "r²SCAN+rVV10", "starting_structure": "a calculated one from the Materials Project"}, "ground_state": {"method": "r²SCAN+rVV10", "program": "dft", "energy_above_hull_meV_per_atom": 3, "magnetic_order": "none"}, "notes_on_the_results": {"notes": ["The undoped crystal's own electrons and holes change the coefficient by 10 μV/K or more up to 10¹⁸ per cm³ at 600 K and up to 10¹⁸ at 900 K, and the second set's often at heavier doping and lower temperature too. Those values hang on the gap, and on giving electrons and holes the same relaxation time. r²SCAN usually makes a gap too narrow. HSE06 gives these bands a gap of 0.39 eV.", "The bands have a gap of 0.02 eV, against a gap of 0.09 eV without spin–orbit coupling. A narrow gap or an overlap can change much with the method, and these results with it.", "Within 0.3 eV of their bottom, the conduction bands have minima at Γ (one valley).", "A null Seebeck coefficient at one doping is where the Fermi level would lie over 0.5 eV beyond the gap, which wasn't calculated.", "The highest power factor is sought among the dopings of 10¹⁷ to 10²¹ per cm³ that give the coefficient the carriers' own sign, and leave the Fermi level within 0.5 eV of the gap. At 900 K it is still rising at one of those limits. At 300, 600 and 900 K its coefficient is under 100 μV/K in size, so the carriers' own conduction of heat would leave a poor thermoelectric.", "The remaining notes are on the crystal's structure and ground state.", "In r²SCAN+rVV10, a gap as narrow as this crystal's is often half the real one, or less."]}, "run_times": {"this_property": ["r²SCAN single point, 2 runs (8 atoms): 9 s (4×4×4 k-mesh) and 27 s (432 k-points) on 4 vCPUs (AMD EPYC).", "r²SCAN single point with band energies (8 atoms, 200 k-points, bands at 162 k-points): 14 s on 16 vCPUs (AMD EPYC).", "r²SCAN single point with band energies, 2 runs (8 atoms, 200 k-points, bands at 3 k-points): 14 to 16 s each on 4 vCPUs (AMD EPYC).", "r²SCAN+SOC single point with band energies, 4 runs (8 atoms, 245 k-points): from 14 s (bands at 3 k-points) to 41 s (bands at 77 k-points) on 16 vCPUs (AMD EPYC), summing to 2.0 min.", "BoltzTraP2, band interpolation and Boltzmann transport (8 atoms, 10 bands, 164 irreducible k-points): 12 s on 4 vCPUs (AMD EPYC).", "BoltzTraP2, band interpolation and search for valleys (8 atoms, 10 bands, 164 irreducible k-points): 11 s on 4 vCPUs (AMD EPYC).", "Together these used 42 vCPU-minutes."]}}